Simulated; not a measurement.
{"formula": "MgZrNi2Sb2", "space_group": "I-42d", "property": "band gap", "method": {"name": "HSE06, without phonons or spin–orbit coupling, but for the values that name the coupling", "program": "dft", "known_error": "In our tests on eight compounds of Cr, Fe, Co or Ni without moments, HSE06's gap was always wider than the measured one, by 0.5 to 2.3 eV, about as much as it lay above plain r²SCAN's."}, "notes": ["The change that spin–orbit coupling makes to the gap is from HSE06 made self-consistent with it."], "structure": {"cell": {"a": 6.079, "c": 12.156}, "sites": [["Mg", "4a", 0, 0, 0], ["Zr", "4b", 0, 0, 0.5], ["Ni", "8d", 0.261, 0.25, 0.125], ["Sb", "8c", 0, 0, 0.2457]], "relaxed_in": "r²SCAN", "starting_structure": "a calculated one from the Open Quantum Materials Database"}, "values": {"band_gap_eV": 0.41, "gap_type": "direct", "valence_top_at": "Γ", "conduction_bottom_at": "Γ", "least_direct_gap_eV": 0.41, "band_gap_with_spin_orbit_eV": 0.4, "least_direct_gap_with_spin_orbit_eV": 0.4}, "ground_state": {"method": "r²SCAN", "program": "dft", "energy_above_hull_meV_per_atom": 0, "band_gap_eV": 0.35, "band_gap_with_spin_orbit_eV": 0.34, "magnetic_order": "none"}, "notes_on_the_results": {"notes": ["The coupling changes the ground state's gap, and its direct gaps on average, by so little that the bands are taken not to be inverted by it."]}, "run_times": {"this_property": ["HSE06 single point with band energies (12 atoms, 75 k-points, bands at 3 k-points): 60 s on 16 vCPUs (AMD EPYC).", "HSE06+SOC single point with band energies (12 atoms, 75 k-points, bands at 1 k-point): 6.3 min on 32 vCPUs (AMD EPYC).", "Together these used 3.6 vCPU-hours."]}}